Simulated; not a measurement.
{"formula": "SrV6O11", "space_group": "P6_3/mmc", "property": "surface energy and work function", "of": {"face": "(1 0 -1 0)", "terminations": ["Sr (out of SrVO4), with O at 0.16 Å beneath it as cut", "VO4 (out of SrVO4), with 4 V at 0.81 Å beneath it as cut"]}, "method": {"name": "r²SCAN on a slab", "program": "dft", "known_error": "In our r²SCAN tests on four faces of Fe and Ni, work functions were 0.25 to 1.0 eV too low, and Fe's mean surface energy matched measurement; other magnets' are untested."}, "notes": ["Those differ slightly, which adds to the error of any difference between the runs, and can by itself fail a check.", "The slab was started in the crystal's magnetic order, and no other was tried at the face.", "The surface stress is rough: in our test on one face of a metal, it went from 0.8 to 1.9 N/m with the mesh and the thickness.", "The moments are sizes, for each element's outermost atoms, however deep those lie. Each is within a sphere whose radius is about 0.4 of its atom's shortest bond, so a change in that bond at the face changes the value by that alone.", "The cut shares one plane's atoms unevenly between the two sides, and a face that ends in a whole plane can have very different values.", "The cut breaks 14.6 V–O (1.83 to 2.02 Å) and 7.9 Sr–O (2.73 to 2.90 Å) bonds per nm², for the two new faces together.", "The slab's two sides differ, so its energy and stress are their means, and any pair of numbers is in the order of the terminations.", "The slab's atoms weren't shaken in DFT, so any distortion that orders the orbitals at the face may have been missed. In our tests with a U on six faces whose ions have a choice of orbitals, shaking lowered two surface energies, by 12 and 23%.", "The slab is bare and stoichiometric. A learned potential (PET-OMat) chose its cut and starting positions, from which r²SCAN relaxed it, with its middle held. A reconstruction may have been missed, and no other thickness was tried.", "The remaining notes are on the crystal's structure and ground state.", "Without a U, r²SCAN can turn an insulating oxide or halide with moments into a metal.", "r²SCAN can give a metal moments that are too large, or that the real one lacks, and can choose the wrong order."], "caution": "Some of these results are doubtful; see the notes after them.", "values": {"mean_surface_energy_J_per_m2": 1.59, "work_function_eV": [3.49, 3.79], "mean_tensile_surface_stress_averaged_over_directions_N_per_m": 1.2, "outer_atoms_move_out_from_slab_middle_A": [{"Sr": -0.25}, {"O": {"least": -0.03, "greatest": 0.1}, "V": -0.08}], "moment_within_spheres_of_topmost_atoms_μB": [{"V": 1.11}, {"V": 1.71}], "their_moment_within_spheres_in_the_crystal_μB": [{"V": 1.32}, {"V": 1.32}]}, "structure": {"cell": {"a": 5.785, "c": 13.053}, "sites": [["Sr", "2c", "1/3", "2/3", 0.25], ["V", "2d", "1/3", "2/3", 0.75], ["V", "4e", 0, 0, 0.1475], ["V", "6g", 0.5, 0, 0], ["O", "4f", "1/3", "2/3", 0.5864], ["O", "6h", 0.8495, 0.699, 0.25], ["O", "12k", 0.1721, 0.3442, 0.0811]], "relaxed_in": "r²SCAN", "starting_structure": "a measured one from the Crystallography Open Database", "slab": {"atoms": 108, "thickness_A": 15.0, "surface_cell": {"a": 5.79, "b": 13.05, "gamma": 90.0}}}, "ground_state": {"method": "r²SCAN", "program": "dft", "energy_above_hull_meV_per_atom": 0, "magnetic_order": "ferromagnetic"}, "notes_on_the_results": {"notes": ["In r²SCAN+U (U = 1 eV on V) the crystal has a gap of 0.38 eV. Here it's relaxed and cut without the U, which our slabs keep only for closed shells, or for magnets with a clear gap. The slab's d or f electrons may still have settled in other orbitals than the crystal's, which isn't checked directly.", "Another cut of this face gives 1.57 J/m², as the mean of its two sides.", "The remaining notes are on the crystal's structure and ground state.", "The crystal's relaxation began in space group P6_3mc with 36 atoms in the primitive cell, and ended within 0.03 Å of the higher symmetry of space group P6_3/mmc.", "Learned potentials relaxed some other structures of this formula and put them higher, and DFT didn't calculate them, so one may still be lower.", "The V ions lie on a symmetry axis and, by a rough count from the net moment, may have their d level partly filled, and no run started from a Jahn–Teller distortion that alternates from ion to ion. So r²SCAN could have missed a gap that needs such a distortion, or an order of the orbitals or charges."]}, "run_times": {"this_property": ["The learned potential PET-OMat, first guess at the structure, which DFT may not use (36 atoms): 9 s on 4 vCPUs (Intel Xeon).", "The learned potential PET-OMat, screening and relaxations of candidate slabs, 6 runs: from 8 s (at most 96 atoms) to 6.8 min (at most 163 atoms, 7 faces) on 16 vCPUs (AMD EPYC), summing to 16 min.", "r²SCAN relaxation in a fixed cell, 3 runs (spin-polarised, cell with vacuum): from 77 s (36 atoms, 49 k-points, 8 steps) to 20 min (108 atoms, 21 k-points, 14 steps) on 16 vCPUs (AMD EPYC), summing to 34 min.", "r²SCAN single point, 3 runs (36 atoms, spin-polarised): from 73 s (100 k-points, cell with vacuum) to 6.0 min (650 k-points) on 16 vCPUs (AMD EPYC), summing to 8.4 min.", "r²SCAN single point, 3 runs (108 atoms, spin-polarised, cell with vacuum): from 6.9 min to 12 min (both of those: 50 k-points) on 32 vCPUs (AMD EPYC), summing to 27 min.", "r²SCAN relaxation in a fixed cell, unfinished, 2 runs (108 atoms, 21 k-points, spin-polarised, cell with vacuum): 8.3 h each on 16 vCPUs (AMD EPYC).", "r²SCAN relaxation in a fixed cell (108 atoms, 21 k-points, spin-polarised, cell with vacuum, 16 steps): 8.1 h on 16 vCPUs (AMD EPYC).", "r²SCAN single point (36 atoms, 560 k-points, spin-polarised): 48 min on 16 vCPUs (AMD EPYC).", "Together these used 440 vCPU-hours.", "These runs were for 6 cuts of its faces together."]}}